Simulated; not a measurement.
{"formula": "Ag2SiS3", "space_group": "Cc", "property": "large polarons", "method": {"name": "r²SCAN, by Fröhlich's model and Feynman's solution of it, from the band masses, the Born charges and the vibrations at Γ", "program": "dft", "known_error": "In our tests on six simple semiconductors and halides, the electrons' coupling lay within 20% of the value that follows from measurements in five (listed by Devreese, arXiv:cond-mat/0004497) and was half of it in CuCl (whose measured phonon we took from memory), and holes, edges of d or f bands and compounds of Pb, Bi or Po weren't tested."}, "notes": ["Masses are in electron masses, at the polar phonons' energy from each band edge, and α is the Fröhlich coupling. The model leaves out short-range forces, which can trap a carrier whatever its α.", "Here k is in the reciprocal vectors of the cell that is given.", "The remaining notes are on the crystal's structure and ground state.", "r²SCAN puts Cu's and Ag's filled d levels too high, so such a compound's gap is typically 0.6 to 1.1 eV too narrow, and can close."], "caution": "Some of these results are doubtful; see the notes after them.", "structure": {"cell": {"a": 6.601, "b": 12.344, "c": 6.428, "beta": 103.86}, "sites": [["Ag", "4a", 0, 0.0999, 0], ["Ag", "4a", 0.0319, 0.2621, 0.5146], ["Si", "4a", 0.4778, 0.0792, 0.4841], ["S", "4a", 0.1036, 0.4399, 0.3373], ["S", "4a", 0.1292, 0.282, 0.9156], ["S", "4a", 0.1543, 0.0806, 0.4098]], "relaxed_in": "r²SCAN", "starting_structure": "a calculated one from the Open Quantum Materials Database"}, "values": {"electron_frohlich_coupling": null, "electron_polaron_binding_meV": null, "electron_polaron_mass_m_e": null, "hole_frohlich_coupling": null, "hole_polaron_binding_meV": null, "hole_polaron_mass_m_e": null, "mean_longitudinal_polar_phonon_meV": null}, "ground_state": {"method": "r²SCAN", "program": "dft", "energy_above_hull_meV_per_atom": 14, "magnetic_order": "none"}, "notes_on_the_results": {"notes": ["A polar vibration is so soft that the coupling depends on small errors in the forces. The lowest polar one lies at 23 cm⁻¹, and its kinetic energy is 85% Ag and 14% S. Adding (2.5 meV)² to the square of each vibration's energy changes the coupling by more than our limit of 8%.", "ε∞ is 6.23 and ε₀ is 9.19, and 1/ε∞ − 1/ε₀, as a mean over directions, is 0.0519. The longitudinal polar modes that screen most lie between 13 and 74 meV. One mean stands for them only roughly. Of all this, only ε∞ counts as a value.", "Electrons, at Γ: the conductivity mass is 0.23, and α uses ⟨√m⟩² = 0.23. Summed over the polar modes, α is 0.60, and with a mean phonon of 28 meV the length √(ħ/2mω) is 24.0 Å. The polaron is bound by 17.1 meV, and its mass is 0.26. None of these numbers for the electrons counts as a value, since they rest on that soft vibration.", "Holes, at a point near k = (0.56, 0.15, −0.14): the conductivity mass is 1.7, and α uses ⟨√m⟩² = 2.0. Summed over the polar modes, α is 1.69, and with a mean phonon of 29 meV the length √(ħ/2mω) is 8.2 Å. The polaron is bound by 50.2 meV, and its mass is 2.6. With the band's anisotropy, the coupling is taken to add to the polaron's mass as α = 2.05 would in a round band. By direction and band, the masses run from about 0.99 to 5.0 or more, so one mass stands for them only roughly. None of these numbers for the holes counts as a value, since they rest on that soft vibration, and since in r²SCAN another valley at a point near k = (0.02, 0.4, −0.21), or a flat stretch of the band, lies within 0.05 eV of their edge, and the model leaves that out.", "The remaining notes are on the crystal's structure and ground state.", "Started from a learned potential's guess instead, DFT relaxes the crystal into another form, with space group Cc and 20.89 Å³ per atom, which is 10 meV per atom lower.", "Another structure of this formula, one from the Materials Project in space group P2_1/c, lies 11 meV per atom below the crystal."]}, "run_times": {"this_property": ["r²SCAN DFPT Γ-point phonons, permittivity and Born charges with their ground state (12 atoms, 80 k-points, further k-points of its own for the field's response): 81 s on 16 vCPUs (AMD EPYC).", "r²SCAN single point with band energies, 2 runs (12 atoms, 36 k-points): 15 s (bands at 105 k-points) and 20 s (bands at 393 k-points) on 16 vCPUs (AMD EPYC).", "r²SCAN single point with band energies, 3 runs (12 atoms, 36 k-points): from 12 s (bands at 15 k-points) to 16 s (bands at 20 k-points) on 4 vCPUs (AMD EPYC), summing to 42 s.", "Together these used 34 vCPU-minutes."]}}